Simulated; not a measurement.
{"formula": "PaO(AsO4)", "space_group": "C2/c", "property": "refractive index and optical absorption", "method": {"name": "r²SCAN with spin–orbit coupling, by independent particles, with the shift that would give HSE06's gap without the coupling, and without excitons, local fields or phonons", "program": "dft", "known_error": "In our tests it missed 15 measured gaps of compounds of Tl, Pb or Bi by 0.4 eV on average, mostly too low, and eight refractive indices were 4% too high."}, "notes": ["Each transition is smeared by 0.1 eV, which limits how well an onset is placed.", "Local fields, which are strong in a molecule or a molecular ion, would lower the index most along its bonds, and can halve the birefringence. r²SCAN misplaces the f levels of Pa, so the transitions from or to them are unreliable.", "The remaining notes are on the crystal's structure and ground state.", "Few compounds of Pa have been made, so a missing competing phase is likelier than usual.", "Where empty 5f levels set the gap, that in r²SCAN can be far narrower than a hybrid functional's, and we haven't tested it against measurement.", "With spin–orbit coupling a gap in r²SCAN is usually too narrow, so it needn't be nearer the real one than the gap without."], "structure": {"cell": {"a": 8.311, "b": 8.014, "c": 8.143, "beta": 120.06}, "sites": [["Pa", "4a", 0, 0, 0], ["As", "4e", 0, 0.3854, 0.25], ["O", "4e", 0, 0.9408, 0.25], ["O", "8f", -0.0097, 0.2632, 0.0759], ["O", "8f", 0.1916, 0.504, 0.34]], "relaxed_in": "r²SCAN", "starting_structure": "a calculated one from the Alexandria database"}, "values": {"refractive_index_at_long_wavelengths": 1.78, "electronic_permittivity": 3.18, "refractive_index_at_589_nm": 1.81, "refractive_index_at_589_nm_by_polarisation": {"along b": 1.77, "perpendicular to the bc plane": 1.79, "along c": 1.88}, "birefringence_at_long_wavelengths": 0.1, "birefringence_at_589_nm": 0.108, "abbe_number": 40, "onset_of_direct_absorption_at_1_per_μm_eV": 5.2, "onset_above_band_gap_eV": 0.45, "onset_of_direct_absorption_at_10_per_μm_eV": 5.85, "direct_absorption_at_589_nm_per_μm": 0, "efficiency_of_an_ideal_solar_cell_0.5_μm_thick_by_direct_absorption_percent": 0.0}, "ground_state": {"method": "r²SCAN", "program": "dft", "energy_above_hull_meV_per_atom": 0, "magnetic_order": "none"}, "notes_on_the_results": {"notes": ["Every transition is moved up by 1.58 eV, which without the coupling would make the least direct gap 5.10 eV, as in HSE06. The coupling narrows r²SCAN's least direct gap by 0.31 eV, to 3.20 eV, which the shift makes 4.78 eV. It narrows r²SCAN's band gap by 0.31 eV, and the same change turns the 5.07 eV in HSE06 into 4.75 eV.", "Direct absorption that is under 1 per μm, but can still matter in a thick piece, begins at the least direct gap of 4.78 eV.", "Some polarisation reaches 1 per μm at 5.06 eV, and at 5.33 eV all of them do, a spread of 0.27 eV. The first polarisation lies along c and the last along b, 90° apart.", "Up to 12 eV, the mean ε₂, smoothed by 0.1 eV, has peaks of 3.4 at 9.1 eV and 3.6 at 10.5 eV.", "Without the coupling, by the same functional and shift, absorption would reach 1 per μm at 5.44 eV, which is 0.37 eV above its band gap of 5.07 eV; the spread between polarisations would be 0.23 eV; the index at 589 nm would be 1.81; the Abbe number would be 39.9; a film's efficiency would be 0.0%."]}, "run_times": {"this_property": ["r²SCAN single point (14 atoms, 36 k-points): 12 s on 4 vCPUs (Intel Xeon).", "HSE06 single point with band energies (14 atoms, 32 k-points, bands at 4 k-points): 91 s on 16 vCPUs (Intel Xeon).", "r²SCAN+SOC single point with band energies (14 atoms, 36 k-points, with a search for the band edges over many further k-points): 21 s on 16 vCPUs (Intel Xeon).", "r²SCAN+SOC single point with independent-particle optics (14 atoms, 64 k-points, 1,728-point k-mesh for the optics, 144 empty bands): 28 min on 32 vCPUs (Intel Xeon).", "r²SCAN single point with independent-particle optics (14 atoms, 64 k-points, 1,728-point k-mesh for the optics, 130 bands): 56 s on 16 vCPUs (Intel Xeon).", "r²SCAN single point with independent-particle optics (14 atoms, 75 k-points, 130 bands, k·p interpolation between the k-points): 1.7 min on 4 vCPUs (Intel Xeon).", "Together these used 16 vCPU-hours."]}}